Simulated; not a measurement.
{"formula": "C8H5BrN4", "space_group": "P2_1/c", "property": "effective masses", "method": {"name": "r²SCAN+rVV10 without spin–orbit coupling or phonons, as the bare bands' conductivity masses, averaged over each edge's carriers at 300 K", "program": "The DFT code and BoltzTraP2 26.3.1", "known_error": "We have no test on crystals of molecules or on bands as narrow as its electrons', whose masses depend strongly on the functional, and whose real carriers often hop as small polarons."}, "notes": ["A carrier's mass is the harmonic mean over directions.", "The distance to the next band is the least at one k-point, among the states within 0.1 eV of the edge.", "Values are capped at 50 mₑ. A heavier mass is only rough, and the interpolation's noise can make it far too light.", "Coordinates of k are in the reciprocal axes of the conventional cell.", "The remaining notes are on the crystal's structure and ground state.", "In a crystal of molecules, the gap in r²SCAN+rVV10 was typically 35 to 45% narrower than by G₀W₀ in our tests."], "caution": "Some of these results are doubtful; see the notes after them.", "structure": {"cell": {"a": 5.366, "b": 21.215, "c": 7.913, "beta": 119.38}, "sites": [["C", "4e", 0.0381, 0.1173, 0.2388], ["C", "4e", 0.0414, 0.6552, 0.1522], ["C", "4e", 0.2068, 0.5355, 0.2257], ["C", "4e", 0.2052, 0.6283, 0.0795], ["C", "4e", 0.2293, 0.0693, 0.8792], ["C", "4e", 0.3053, 0.0302, 0.77], ["C", "4e", 0.4816, 0.1496, 0.8464], ["C", "4e", 0.482, 0.0568, 0.7059], ["H", "4e", 0.0974, 0.0517, 0.9379], ["H", "4e", 0.167, 0.1356, 0.1783], ["H", "4e", 0.2689, 0.6543, -0.0116], ["H", "4e", 0.445, 0.5294, 0.8771], ["H", "4e", 0.4482, 0.6983, 0.6236], ["N", "4e", 0.044, 0.5574, 0.2978], ["N", "4e", 0.288, 0.5684, 0.1166], ["N", "4e", 0.3169, 0.129, 0.9178], ["N", "4e", 0.4306, 0.6165, 0.7574], ["Br", "4e", 0.0706, 0.2404, 0.395]], "relaxed_in": "r²SCAN+rVV10", "starting_structure": "a measured one from the Crystallography Open Database"}, "values": {"electron_mass_mₑ": 6.8, "electron_masses_by_direction_mₑ": {"at 10° from a": 3.5, "at 10° from the normal to the ab plane": 11, "along b": 16}, "electron_density_of_states_mass_mₑ": 8.5, "effective_density_of_conduction_states_at_300_K_per_cm3": 6.2e+20, "conduction_bottom_at": "zone-boundary point k = (0.5, 0, 0)", "distance_to_the_next_conduction_band_eV": 0.0, "hole_mass_mₑ": 2.7, "hole_masses_by_direction_mₑ": {"along [10−1]": 1.0, "along b": 8.1, "at 24° from the normal to the bc plane": "over 50"}, "hole_density_of_states_mass_mₑ": 6.1, "effective_density_of_valence_states_at_300_K_per_cm3": 3.8e+20, "valence_top_at": "Γ", "distance_to_the_next_valence_band_eV": 0.0}, "ground_state": {"method": "r²SCAN+rVV10", "program": "dft", "energy_above_hull_meV_per_atom": 327, "magnetic_order": "none"}, "notes_on_the_results": {"notes": ["Holes, whose edge lies at Γ: 1.01 mₑ along [10−1], 8.14 along b and 92 at 24° from the normal to the bc plane, with a harmonic mean of 2.68. Their density-of-states mass, with all bands and valleys, is 6.11 mₑ. At the edge's own wavevector, the next band lies 0.06 eV lower. Among the states within 0.1 eV of the edge, that vertical distance falls to zero.", "HSE06 puts the valence top at zone-boundary point k = (0.5, 0, 0), so the holes' masses may differ from these.", "The remaining notes are on the crystal's structure and ground state.", "Its volume ends 5% smaller than in the measured structure from which it began. The calculation leaves out thermal and zero-point expansion."]}, "run_times": {"this_property": ["r²SCAN+rVV10 single point with band energies, 5 runs (72 atoms, 16 k-points): from 22 s (bands at 36 k-points) to 3.3 min (bands at 257 k-points) on 16 vCPUs, summing to 9.4 min.", "BoltzTraP2, band interpolation and Boltzmann transport (72 atoms, 16 bands, 471 irreducible k-points): 4 s on 4 vCPUs (Intel Xeon).", "Together these used 2.5 vCPU-hours."]}}